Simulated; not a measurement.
{"formula": "Sr2MgHfS5", "space_group": "Cmc2_1", "property": "band gap under pressure", "method": {"name": "r²SCAN, from cells of slightly less and more volume with the shape and atoms relaxed, at 0 K", "program": "dft", "known_error": "In our tests of r²SCAN on nine mostly stiff crystals without moments, the gap's dE/d ln V was on average 1.0 eV from the measured one and its dE/dP 7 meV per GPa, though a soft crystal's error per GPa can be many times that."}, "notes": ["The slopes leave out spin–orbit coupling, which can change them.", "The remaining notes are on the crystal's structure and ground state.", "The gap in r²SCAN is typically 20 to 30% too narrow, by our tests."], "values": {"gap_slope_with_pressure_meV_per_GPa": -84.4, "gap_slope_with_log_volume_eV": 3.32, "least_direct_gap_slope_with_log_volume_eV": 2.96, "hydrostatic_bulk_modulus_GPa": 39.3}, "structure": {"cell": {"a": 3.923, "b": 16.845, "c": 12.875}, "sites": [["Sr", "4a", 0, 0.0937, 0], ["Sr", "4a", 0, 0.1306, 0.361], ["Mg", "4a", 0, 0.4461, 0.2183], ["Hf", "4a", 0, 0.2198, 0.6417], ["S", "4a", 0, 0.0684, 0.6105], ["S", "4a", 0, 0.2722, 0.0058], ["S", "4a", 0, 0.2992, 0.271], ["S", "4a", 0, 0.3656, 0.6694], ["S", "4a", 0, 0.4988, 0.8873]], "relaxed_in": "r²SCAN", "starting_structure": "a calculated one from the Alexandria database"}, "ground_state": {"method": "r²SCAN", "program": "dft", "energy_above_hull_meV_per_atom": 41, "band_gap_eV": 1.73, "band_gap_with_spin_orbit_eV": 1.72, "magnetic_order": "none"}, "notes_on_the_results": {"notes": ["With 2% less and more volume (steps of 0.02 in ln V), and the shape and atoms relaxed, the pressure changes by +0.80 and −0.77 GPa, which is a bulk modulus of 39.3 GPa. Each 1% of volume changes a by 0.18%, b by 0.29% and c by 0.53%.", "The r²SCAN gap changes by −68 meV when squeezed and by +65 meV when stretched, so dE/d ln V is 3.32 eV and dE/dP is −84.4 meV per GPa.", "The least direct gap changes by −60 meV when squeezed and by +58 meV when stretched, so its dE/d ln V is 2.96 eV and its dE/dP is −75.2 meV per GPa."]}, "run_times": {"this_property": ["r²SCAN relaxation in a fixed cell, 6 runs (18 atoms, 120 k-points): from 26 s (3 steps) to 51 s (6 steps) on 16 vCPUs (AMD EPYC), summing to 4.0 min.", "r²SCAN single point with band energies, 3 runs (18 atoms, 24 k-points, bands at 54 k-points): 16 to 18 s each on 16 vCPUs (AMD EPYC), summing to 51 s.", "Together these used 77 vCPU-minutes."]}}